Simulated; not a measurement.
{"step": "Al(CH3CH(CH2)CH3)2I* → Al(CH3CH(CH2)CH3)2* + I*", "abbreviations": {"CH3CH(CH2)CH3": "isobutyl, C4H9"}, "face": "Al₃Sc(111)", "about": "Part of a network of reactions for the thermal atomic layer deposition of Al3Sc on itself. The slab was cut from the crystal at rev-vdW-DF2's lattice (a = 4.094 Å), and is 7.3 Å thick, with its lowest 50% of atoms held and Al and Sc outermost. In rev-vdW-DF2 it had the lowest surface energy of 9 endings of 5 low-index faces that aren't polar, each in its smallest cell, at chemical potentials midway between those of the film's equilibria with its two neighbouring solids. In rev-vdW-DF2's tests of this slab with Cl, CO and an adatom, a finer k-mesh than the energies' moved an energy of adsorption by up to 0.03 eV (2.3%), a wider cell (where the site was the same) by 0.04 eV (2.8%), and more held layers by 0.11 eV (7.6%), where the percentages are of those energies' mean size.", "method": "Plane-wave PAW DFT in our DFT code. rev-vdW-DF2 made the structures and vibrations, from starts that learned potentials proposed, and r²SCAN+rVV10, optB88-vdW and RPBE are single points on those structures. optB88-vdW is close kin to rev-vdW-DF2, so their agreement shows little, and RPBE has no dispersion, so it binds large fragments too weakly. A star marks what is adsorbed. Each fragment is alone in its cell on a clean face, where a film that grows is crowded and rough. Energies are electronic, with no zero-point energy unless they say so. The slab is Al84Sc28, with its lowest 56 atoms held, in a cell of 2.03 nm² by 25 Å, with a dipole correction. Its k-mesh is 2×2 shifted for structures and 2×2 shifted for energies, which are extrapolated from a Gaussian smearing of 0.2 eV. Each energy had a search for lower electronic states. rev-vdW-DF2's also tested for a magnet, and the other methods have spin only where it found one. Wavenumbers are with the slab held still, so by the reduced mass the stretch of a bond to one of its atoms is too low, by up to about half where that atom is much the lighter. Reactants and products are each at their lowest found, and apart, from runs that aren't among those timed here. Free molecules and solids were relaxed in rev-vdW-DF2 too, in cells and meshes of their own, and each method has one cutoff for them and the slab. Atoms count as bonded within 1.22 times the sum of their covalent radii plus 0.1 Å, and hollows of different stacking aren't told apart.", "search": "The learned potential PET-MAD began 18 scans and 40 guesses with the bonds half made, and refined the lowest, which it also tried at 24 other places. Another learned potential climbed from 32 copies of the lowest tops. DFT tried 3 of the lowest paths, and a lower one may exist. Moves between sites and conformers are taken to be faster than the step. One calculator jumped between all these structures, which is the likely cause of any warning on its trajectory's energy.", "known_errors": ["Against 15 barriers of small molecules on Ru, Rh, Ir and NiAl, derived from measurements (three are those of functionals that match molecular beams, one of them RPBE), the mean absolute error was 0.41 eV (46% of the mean size) in rev-vdW-DF2, 0.50 (55%) in r²SCAN+rVV10, 0.35 (39%) in optB88-vdW and 0.16 (18%) in RPBE. On average rev-vdW-DF2 put the 7 from the gas 0.56 eV (77%) too low, the 5 splittings on the surface 0.29 eV (31%) too low and the 3 recombinations 0.28 eV (22%) too high. In rev-vdW-DF2, 29 differences between them of over 0.2 eV (0.87 on average) were 58% off, and 86% had the right sign. So rev-vdW-DF2 missed our pass mark (0.2 eV and 25%, with differences under 50% off and 85% right in sign). RPBE met it. Trends between faces are barely tested. No measured case had a halogen, a precursor or a large ligand, or was on Mo or a silicide.", "In all 26 whole reactions that were checked against tabulated enthalpies (of metal halides, carbonyls and RuO₄), all four methods put the way from the gaseous precursor to the film too far uphill, by a mean 1.6 to 1.9 eV a molecule (47% to 57% of the mean size). Their spread doesn't show this error, and how it's shared among the steps is unknown.", "A random 162 steps were searched again on PET-MAD alone, about three times as hard and from another seed. In rev-vdW-DF2 its top was over 0.1 eV lower (about 14% of a typical barrier) in 24, and that much higher in 11. Only 10 of the lower ones were converged saddles that lead to the products, and those were at most 0.5 eV lower.", "As a test of the program alone, VASP made r²SCAN+rVV10 single points on the same structures for 1099 steps of smaller fragments without spin. Its barriers differed from our DFT code's by a mean 0.004 eV (0.6% of their mean size), and by at most 0.03."], "outcome": "The top is a saddle that was converged on DFT's forces, with a negative curvature along its mode. DFT relaxations from its two sides gave the structures before and after it. Those could stop at 0.05 eV/Å, so either may be a shelf and no true minimum.", "top_above_the_reactants_eV": {"rev-vdW-DF2": 0.02, "r²SCAN+rVV10": 0.05, "optB88-vdW": 0.01, "RPBE": 0.04, "range": "0.04 eV, of values near zero (0.04 eV without RPBE)"}, "top_above_the_free_molecule_eV": {"rev-vdW-DF2": -2.05, "r²SCAN+rVV10": -2.07, "optB88-vdW": -2.11, "RPBE": -0.3, "range": "1.81 eV, 111% of their mean size (0.06 eV without RPBE)", "signs": "agree"}, "reaction_energy_eV": {"rev-vdW-DF2": -0.2, "r²SCAN+rVV10": -0.21, "optB88-vdW": -0.21, "RPBE": -0.35, "range": "0.15 eV, 62% of their mean size (0.01 eV without RPBE)", "signs": "agree"}, "rates": {"about": "By transition-state theory, at kT/h over the highest in free energy of the top and the two sides, with no tunnelling, diffusion or count of equivalent paths. Where two fragments meet, a constant is per site, and is to be multiplied by both coverages. The adsorbate's atoms vibrate harmonically on a rigid slab, with imaginary modes and those under 50 cm⁻¹ raised to that, which understates the entropy of what is loosely bound.", "°C": [200, 300, 400], "forward": {"rev-vdW-DF2_zero_point_change_to_the_top_eV": 0.0, "rev-vdW-DF2_prefactor_over_the_top_at_300_°C_per_s": "1.3e+12", "log10_rate_constant_per_s": {"rev-vdW-DF2": [11.9, 12.0, 12.0], "r²SCAN+rVV10": [11.6, 11.7, 11.8], "optB88-vdW": [12.0, 12.1, 12.1], "RPBE": [11.7, 11.8, 11.8], "range": [0.4, 0.4, 0.3], "range_without_RPBE": [0.4, 0.4, 0.3]}}, "backward": {"rev-vdW-DF2_zero_point_change_to_the_top_eV": 0.0, "rev-vdW-DF2_prefactor_over_the_top_at_300_°C_per_s": "6.5e+11", "log10_rate_constant_per_s": {"rev-vdW-DF2": [9.5, 9.9, 10.2], "r²SCAN+rVV10": [9.0, 9.5, 9.8], "optB88-vdW": [9.5, 9.9, 10.2], "RPBE": [7.6, 8.4, 8.9], "range": [1.9, 1.5, 1.3], "range_without_RPBE": [0.5, 0.4, 0.4]}}, "from_the_gas": {"about": "Of an ideal gas that is trapped at every collision, and then either leaves or takes this step, on 15 sites a nm².", "collisions_per_site_and_s_at_10_Pa": [4900.0, 4500.0, 4100.0], "log10_chance_per_collision": {"rev-vdW-DF2": [0.0, 0.0, 0.0], "r²SCAN+rVV10": [0.0, 0.0, 0.0], "optB88-vdW": [0.0, 0.0, 0.0], "RPBE": [-4.1, -4.5, -4.8], "range": [4.1, 4.5, 4.8], "range_without_RPBE": [0.0, 0.0, 0.0]}}}, "in_rev-vdW-DF2": {"apart": {"Al(CH3CH(CH2)CH3)2I*": "Al to 2 Al and 1 Sc; H to 1 Sc; I to 1 Al and 1 Sc", "Al(CH3CH(CH2)CH3)2*": "Al to 2 Al and 1 Sc; C to 1 Sc; H to 1 Sc", "I*": "I to 2 Al and 1 Sc"}, "along_the_path": {"before": {"eV_against_the_top_on_the_structures_mesh": -0.02, "parting_Al1–I28_Å": 3.12, "bonded": "Al to 2 Al and 1 Sc; C to 1 Sc; H to 1 Sc; I to 1 Al and 1 Sc"}, "top": {"eV_against_the_top_on_the_structures_mesh": 0.0, "parting_Al1–I28_Å": 3.64, "bonded": "Al to 2 Al and 1 Sc; C to 1 Sc; H to 1 Sc; I to 1 Al and 1 Sc"}, "after": {"eV_against_the_top_on_the_structures_mesh": -0.2, "parting_Al1–I28_Å": 4.76, "bonded": "Al to 2 Al and 1 Sc; C to 1 Sc; H to 1 Sc; I to 2 Al and 1 Sc"}}, "at_the_top": {"bonds_to_the_slab_Å": {"Al1–Al(s)": [2.68, 2.94], "Al1–Sc(s)": [2.87], "C2–Sc(s)": [2.78], "H4–Sc(s)": [2.25], "I28–Sc(s)": [2.83], "I28–Al(s)": [3.24]}, "own_bonds_Å": {"Al1–C2": 2.02, "C2–C5": 1.55, "C5–C7": 1.53, "C5–C11": 1.53, "Al1–C15": 2.0, "C15–C18": 1.54, "C18–C20": 1.53, "C18–C24": 1.53}, "bader_charge_e": -0.78, "bader_charges_e": {"Al1": 1.37, "C2": -0.72, "C5": 0.08, "C7": 0.02, "C11": 0.02, "C15": -0.67, "C18": 0.09, "C20": -0.03, "C24": 0.03, "I28": -0.57}, "work_function_eV": {"clean": 4.43, "with_it": 4.25}, "d_band_centre_of_the_bonded_atoms_when_clean_eV": 1.96, "largest_move_of_a_slab_atom_Å": 0.16, "wavenumbers_cm-1": "17i 20 26 50 55 71 78 79 94 99 120 125 137 193 201 203 239 257 274 300 322 345 379 386 410 422 575 583 603 647 803 809 875 895 918 936 939 944 987 1005 1050 1059 1138 1140 1149 1170 1180 1182 1287 1288 1296 1300 1313 1346 1356 1363 1370 1382 1420 1426 1434 1440 1443 1446 1452 1470 2712 2780 2845 2846 2874 2887 2907 2911 2924 2927 2947 2968 2973 2987 2989 2995 3002 3006", "structure_Å": "Al1 0.00 0.00 2.17; C2 -0.28 1.93 2.72; H3 -1.14 1.82 3.41; H4 -0.70 2.66 1.98; C5 0.87 2.66 3.45; H6 1.72 2.75 2.75; C7 0.44 4.07 3.85; H8 0.11 4.65 2.97; H9 -0.40 4.04 4.56; H10 1.27 4.62 4.32; C11 1.36 1.89 4.68; H12 2.13 2.46 5.21; H13 1.80 0.92 4.41; H14 0.53 1.70 5.39; C15 -0.16 -1.33 3.65; H16 -1.15 -1.16 4.11; H17 0.58 -0.99 4.40; C18 0.04 -2.84 3.38; H19 0.84 -2.97 2.62; C20 -1.23 -3.48 2.83; H21 -2.03 -3.52 3.59; H22 -1.65 -2.86 2.00; H23 -1.05 -4.52 2.49; C24 0.50 -3.58 4.64; H25 0.64 -4.66 4.44; H26 1.46 -3.18 5.00; H27 -0.24 -3.48 5.45; I28 3.46 -1.07 2.54; Sc(s) -0.30 1.78 -0.06; Al(s) -0.89 -1.06 -0.13; Al(s) 1.88 -0.02 -0.09; Sc(s) 4.08 -1.99 -0.07"}}, "notes": ["Whatever has over nine atoms other than H is in a wider cell than the rest. Each energy is taken against its own cell's clean slab.", "No barrier was sought between the gas and its adsorbed state."], "run_times": ["a search for a fragment's poses with the learned potential PET-MAD (140 atoms): 1,033 s on 16 vCPUs (AMD EPYC).", "a search for a step's saddles with the learned potential PET-MAD (140 atoms): 1,519 s on 16 vCPUs (Intel Xeon).", "rev-vdW-DF2 search for a saddle and its ends in our DFT code, with the learned potential PET-MAD choosing the steps, 2 runs (140 atoms): 212 to 2,972 s each on 16 vCPUs (AMD EPYC, Intel Xeon).", "rev-vdW-DF2 relaxation of a slab in our DFT code (112 atoms): 53 s on 16 vCPUs (AMD EPYC).", "rev-vdW-DF2 single point on a slab in our DFT code, with a search for lower electronic states, 3 runs (112 to 140 atoms): 30 to 590 s each on 16 vCPUs (AMD EPYC, Intel Xeon).", "r²SCAN+rVV10 single point on a slab in our DFT code, with a search for lower electronic states, 2 runs (112 to 140 atoms): 126 to 390 s each on 16 vCPUs (AMD EPYC, Intel Xeon).", "optB88-vdW single point on a slab in our DFT code, with a search for lower electronic states, 2 runs (112 to 140 atoms): 43 to 63 s each on 16 vCPUs (AMD EPYC, Intel Xeon).", "RPBE single point on a slab in our DFT code, with a search for lower electronic states, 2 runs (112 to 140 atoms): 31 to 91 s each on 16 vCPUs (AMD EPYC, Intel Xeon).", "searches for saddles and their ends with a learned potential, and not DFT (140 atoms): 39 s on one shared H100.", "rev-vdW-DF2 force constants of an adsorbate by finite differences in our DFT code, 5 runs (140 atoms): 643 to 2,676 s each on 16 vCPUs (AMD EPYC, Intel Xeon)."]}